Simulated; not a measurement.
{"molecule": "SiH2(NHMe2)", "what": "The cross section and rate for the ionisation of (dimethylamine)dihydridosilicon by electrons, with its polarisability, in the gas", "formula": "C2H9NSi", "ligands": {"NHMe2": "dimethylamine"}, "about": "Each species is calculated as one molecule in vacuum, in its lowest form found. Molecules are chosen to fill series, and some have never been made.", "series": ["The ions of MH2(NHMe2), in the gas", "The ions of SiH2L (L neutral), in the gas"], "method": {"structure": "The lowest form found of the neutral, a singlet, from starts that the learned potential OrbMol-v2 proposed. It was relaxed in ωB97X-D3(BJ), in PySCF.", "cross_section": "The binary-encounter-Bethe (BEB) model of Kim and Rudd (Phys. Rev. A 50, 3954), a formula with no fitted constant, on the binding and kinetic energies of Hartree–Fock orbitals from PySCF 2.15.1. Those are in def2-TZVP. The level with the largest share (96%) of the orbital that ωB97X-D3(BJ)'s ion lacks is moved to ωB97M-V's vertical ionisation energy, as is any that lies above that, and the others keep Hartree–Fock's energies, which are often too deep. The rates depend strongly on those levels, so they're rougher than the peak. It's the total over all the ions that a collision gives, but leaves out excitation followed by autoionisation. Orbitals of like energies are listed together. Atoms beyond Ne have that basis uncontracted, and SBKJC core potentials, after Huo and Kim (Chem. Phys. Lett. 319, 576). Ionisation from those cores is left out.", "on_G₀W₀'s_levels": "The same sum, on ωB97X-D3(BJ)'s orbitals in that basis, with their binding energies from PySCF's G₀W₀ (density-fitted, by analytic continuation), and with no level moved. Each estimates a band of the photoelectron spectrum, without spin–orbit coupling, though beyond about 20 eV a real band often breaks up into satellites. Levels that DFT puts deeper than 40 eV only keep DFT's energies, and are marked so. A level's make-up is Löwdin's, in the free atoms' orbitals.", "dipole_and_polarisability": "ωB97M-V without its VV10 term, in PySCF, with all electrons in x2c-TZVPPall and diffuse functions. The polarisability is the electronic part alone, from the dipole in small static fields."}, "checks_against_measurements": ["On 13 measured peak cross sections of main-group molecules (etchants, CO2 and halides of Si, Ga, Ge and Sn), BEB on Hartree–Fock's levels is off by a mean of 1.54 Å² (20.6%), and it misses the limits that were set beforehand (20% in values, 50% in their differences, and 85% of those with the right sign). Its mean signed error is -9.8%, and its largest is 3.71 Å². Its differences between related molecules are 38% off, and 10 of the 11 that are clearly not zero have the right sign. On those 13, BEB on G₀W₀'s levels is off by 22.7%, and misses the limits too. On 7 more (alcohols, oxides of nitrogen and C2H2), which are too few to judge, the two are off by 12.5% and 20.6%, or 16.1% and 19.5% with a rough value for SiMe4.", "The rates, and the cross sections away from the peak, aren't checked.", "On 240 measured photoelectron bands up to 20 eV, of 50 small closed-shell molecules with no metal (matched in order), G₀W₀ is off by a mean of 0.24 eV (1.6%) and at most 1.0 eV, which passes the limit of 3% that was set beforehand. On 58 measured first bands of closed shells, many with heavy atoms, G₀W₀ is off by a mean of 0.15 eV (1.3%) and at most 0.5 eV, which passes the limit of 3% that was set beforehand. Radicals' aren't checked.", "On 16 measured polarisabilities (of hydrides, halides, three metallocenes and OsO4), ωB97M-V is off by a mean of 0.31 Å³ (3.6%), which passes the limit of 6% that was set beforehand, as do its trends. It had no case like this one, so this counts as unchecked."], "vertical_ionisation_energy_eV": {"ωB97M-V": 7.39, "PBE0-D3(BJ)": 7.23, "r²SCAN-D4": 7.17, "B2GP-PLYP-D3(BJ)": 7.24, "CCSD(T)": 7.38}, "Hartree–Fock_orbitals_[binding_eV,kinetic_eV,electrons]": [[7.3, 11.8, 2, "moved to the ionisation energy"], [11.2, 15.1, 2], [12.7, 35.0, 2], [15.1, 32.5, 4], [15.9, 27.8, 2], [16.3, 18.9, 2], [17.6, 35.0, 2], [19.2, 27.3, 2], [20.0, 28.5, 2], [24.8, 37.4, 2], [27.0, 37.3, 2], [34.7, 47.1, 2], [307.1, 435.9, 4], [425.5, 601.9, 2]], "BEB_cross_section_Å²": {"8 eV": 0.283, "10 eV": 1.21, "12 eV": 2.09, "15 eV": 3.5, "20 eV": 6.07, "30 eV": 9.79, "50 eV": 12.4, "70 eV": 12.7, "100 eV": 12.0, "200 eV": 9.16, "500 eV": 5.23, "1000 eV": 3.14}, "its_peak": {"eV": 64, "Å²": 12.7}, "BEB_rate_coefficient_for_Maxwellian_electrons_m³_per_s": {"kT = 2 eV": {"value": 1.2e-15, "with_the_methods'_highest_and_lowest_ionisation_energies": [1.2e-15, 1.4e-15]}, "kT = 3 eV": {"value": 6.1e-15, "with_the_methods'_highest_and_lowest_ionisation_energies": [6.1e-15, 6.8e-15]}, "kT = 5 eV": {"value": 2.7e-14, "with_the_methods'_highest_and_lowest_ionisation_energies": [2.7e-14, 2.9e-14]}, "kT = 10 eV": {"value": 1.1e-13, "with_the_methods'_highest_and_lowest_ionisation_energies": [1.1e-13, 1.1e-13]}}, "on_G₀W₀'s_levels": {"G₀W₀_levels_[binding_eV,kinetic_eV,electrons,make-up]": [[7.4, 12.3, 2, "65% Si 3p, 24% Si 3s"], [10.7, 15.3, 2, "61% H 1s, 35% Si 3p"], [11.8, 36.0, 2, "43% N 2p, 29% H 1s"], [14.4, 32.8, 4, "48% C 2p, 36% H 1s"], [15.1, 28.3, 2, "60% C 2p, 37% H 1s"], [15.2, 19.3, 2, "41% H 1s, 28% C 2p"], [16.5, 36.1, 2, "45% C 2p, 31% N 2p"], [17.7, 27.4, 2, "30% C 2p, 28% N 2p"], [18.3, 28.7, 2, "41% N 2p, 28% C 2p"], [22.4, 38.2, 2, "35% H 1s, 29% C 2s"], [24.1, 38.5, 2, "48% C 2s, 30% H 1s"], [30.0, 47.9, 2, "49% N 2s"], [281.1, 435.5, 4, "99% C 1s", "DFT's"], [394.3, 601.4, 2, "100% N 1s", "DFT's"]], "BEB_cross_section_Å²": {"8 eV": 0.251, "10 eV": 1.15, "12 eV": 2.13, "15 eV": 3.72, "20 eV": 6.74, "30 eV": 10.8, "50 eV": 13.6, "70 eV": 13.8, "100 eV": 13.0, "200 eV": 9.86, "500 eV": 5.61, "1000 eV": 3.36}, "its_peak": {"eV": 63, "Å²": 13.8}, "BEB_rate_coefficient_for_Maxwellian_electrons_m³_per_s": {"kT = 2 eV": 1.2e-15, "kT = 3 eV": 6.3e-15, "kT = 5 eV": 2.9e-14, "kT = 10 eV": 1.2e-13}, "agreement": "Its first level, at 7.44 eV, is 1% above ωB97M-V's vertical ionisation energy. Its peak is 9% above that on Hartree–Fock's levels, and its rate at kT = 3 eV is 4% above theirs."}, "in_ωB97M-V": {"dipole_moment_D": 5.29, "mean_polarisability_Å³": 11.3}, "atoms_in_ωB97X-D3(BJ)_Å": "Si 0.000 0.000 0.000; H 0.124 -0.778 1.310; H -0.918 -1.030 -0.659; C 1.675 -0.853 -2.169; N 1.581 -1.009 -0.708; C 2.811 -0.579 -0.021; H 2.545 -1.395 -2.574; H 0.751 -1.229 -2.629; H 1.767 0.219 -2.396; H 1.401 -1.984 -0.488; H 2.701 -0.760 1.057; H 2.937 0.501 -0.184; H 3.692 -1.119 -0.404", "run_times": ["ωB97X-D3(BJ) relaxations of a neutral species, with its vibrations, and its single points in four functionals and with spin–orbit coupling, and its ions at that structure, its Hartree–Fock orbitals and its dipole in small fields, in PySCF (13 atoms): 201 s on 4 vCPUs (Intel Xeon).", "ωB97X-D3(BJ) single points of a neutral and its cation, with the neutral's Hartree–Fock orbitals and G0W0 levels, in PySCF (13 atoms): 44 s on 4 vCPUs (AMD EPYC)."]}